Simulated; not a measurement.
{"formula": "BiPtTe", "space_group": "P3m1", "property": "relaxed structure and formation energy", "method": {"name": "r²SCAN+rVV10", "program": "dft"}, "notes": ["A learned potential took the relaxation's first steps, and DFT finished it. No distortion of lower symmetry was looked for, except any that an order of spins or orbitals brings, so the crystal may be unstable against one.", "The values with spin–orbit coupling rest on a further run, with no atom moved. All the others leave it out. In our tests on four compounds of Pb, formation energies lay 0.12 eV per atom below measured enthalpies on average without the coupling, and 0.03 below with it.", "The hull is built from a list of measured and predicted phases of these elements, in the same method. Most of those were relaxed by a learned potential and then loosely by DFT, which in a few left the potential's cell as it was.", "In our tests the cohesive energies of 22 transition metals missed by 0.4 eV per atom on average, and a compound carries its elements' errors in proportion.", "Without spin–orbit coupling, which lowers free atoms of Tl, Pb, Bi and Po, the cohesive energy is too high.", "The states at the Fermi level are averaged over about 0.1 eV.", "The formation energy is relative to rhombohedral Bi, fcc Pt and trigonal Te."], "values": {"formation_energy_eV_per_atom": -0.356, "energy_above_hull_meV_per_atom": 12, "cohesive_energy_eV_per_atom": 4.08, "band_gap_eV": 0.0, "states_at_fermi_level_per_eV_per_atom": 0.46, "unenhanced_sommerfeld_coefficient_mJ_per_K2_per_mol_of_atoms": 1.08, "density_g_per_cm3": 11.4, "volume_Å3_per_atom": 25.8, "magnetic_order": "none", "formation_energy_with_spin_orbit_eV_per_atom": -0.318, "band_gap_with_spin_orbit_eV": 0.0, "states_at_fermi_level_with_spin_orbit_per_eV_per_atom": 0.43, "dimensions_of_bonding": 3, "is_polar": true, "nearest_neighbours_Å": {"Pt–Te": 2.69, "Bi–Pt": 2.77}, "neighbours": {"Bi": "3 Pt at 2.77 Å and 6 Te (3 at 3.51 and 3 at 3.61 Å)", "Pt": "3 Te at 2.69 Å and 3 Bi at 2.77 Å", "Te": "3 Pt at 2.69 Å and 6 Bi (3 at 3.51 and 3 at 3.61 Å) [TePt₃ trigonal pyramid]"}, "lowest_mixture_of_other_formulas": [{"formula": "BiPt2Te3", "space_group": "P-3m1", "share_of_atoms": 0.667, "formation_energy_eV_per_atom": -0.394, "structure_is_from": "Alexandria"}, {"formula": "PtBi2", "space_group": "Pbca", "share_of_atoms": 0.333, "formation_energy_eV_per_atom": -0.274, "structure_is_from": "the Materials Project"}], "energy_above_that_mixture_meV_per_atom": -2}, "measured": ["Measured on PtBiTe (pyrite type): band gap 0 eV (a metal, no gap).", "Measured on PtBiTe (maslovite, Pa-3): density 11.81 g/cm³.", "Measured on PtBiTe (maslovite, Pa-3): density 11.81 g/cm³ (calculated from X-ray cell)."], "structure": {"cell": {"a": 4.1, "c": 5.317}, "sites": [["Bi", "1a", 0, 0, 0], ["Pt", "1b", "1/3", "2/3", 0.2711], ["Te", "1c", "2/3", "1/3", 0.5129]], "relaxed_in": "r²SCAN+rVV10", "before_relaxation": {"source": "a calculated one from the Alexandria database", "space_group": "P3m1", "cell": {"a": 4.139, "c": 5.439}, "sites": [["Bi", "1a", 0, 0, 0], ["Pt", "1b", "1/3", "2/3", 0.2697], ["Te", "1c", "2/3", "1/3", 0.5072]]}}, "notes_on_the_results": {"notes": ["Through its 6 Te, Bi shares faces with 2 Bi, edges with 6 Bi and 6 Pt, and corners with 12 Bi (Bi–Te–Bi 141°) and 6 Pt. Through its 3 Te, Pt shares edges with 6 Bi, and corners with 6 Bi and 6 Pt (Pt–Te–Pt 99°).", "The strongest bonds, judged by their lengths, form layers, but the longer bonds between those, of which the shortest is Bi–Te at 3.51 Å, add up to enough for the network to count as three-dimensional. They wouldn't if all were about 0.1 Å longer, so calling it three-dimensional says little about how firmly the layers hold.", "The crystal lies 12 meV per atom above another structure of this formula, one from the Materials Project in space group P2_13. That structure has a formation energy of −0.368 eV per atom and 25.0 Å³ per atom, and is listed with 12 atoms in its primitive cell. On its own mesh of k-points, that structure's gap is zero in r²SCAN+rVV10. The Materials Project or the COD lists a sample in that space group.", "The relaxed crystal is itself among the listed phases, one from Alexandria.", "No lower state came from starting with parallel spins. The first, coarse run had moments, which died in the relaxation."], "on_the_method": {"known_error": "On compounds with a large volume per atom in our tests, it missed measured formation enthalpies by 0.06 eV per atom and volumes by 1.7% on average. Its competing phases and elements may have used any of our builds. Put on one zero, their energies agreed within 0.13 meV per atom in nine of ten, but about one magnetic run in fifty ended in another state."}}, "run_times": {"relaxation_and_ground_state": ["The learned potential PET-MAD, first guess at the structure, which DFT may not use (3 atoms): 13 s on 4 vCPUs (AMD EPYC).", "r²SCAN+rVV10 single point, 4 runs (3 atoms): from 8 s (525 k-points, light settings) to 13 s (525 k-points, spin-polarised, light settings) on 4 vCPUs (AMD EPYC), summing to 40 s.", "r²SCAN+rVV10 relaxation, 3 runs (3 atoms): from 12 s (525 k-points, spin-polarised, 8 steps) to 20 s (3,328 k-points, 7 steps) on 16 vCPUs (AMD EPYC), summing to 44 s.", "r²SCAN+rVV10 single point with band energies (3 atoms, 800 k-points, bands at 359 k-points): 19 s on 4 vCPUs (AMD EPYC).", "r²SCAN+rVV10 single point with density of states (3 atoms, 2,112 k-points): 27 s on 4 vCPUs (AMD EPYC).", "r²SCAN+rVV10+SOC single point with density of states (3 atoms, 2,112 k-points): 23 s on 16 vCPUs (AMD EPYC).", "Together these used 24 vCPU-minutes."]}}